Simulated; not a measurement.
{"formula": "CsCdAuS2", "space_group": "Cmme", "property": "the gap and the moments in a hybrid functional", "method": {"name": "a hybrid functional, starting from the crystal as relaxed in r²SCAN+rVV10", "program": "dft", "settings": {"hybrid": "PBE0"}, "run_in": "PBE0", "as_run": ["The DFT code calculated the crystal as relaxed in r²SCAN+rVV10, with no atom moved, in PBE0, which has 25% exact exchange at every range, with the rest of exchange and correlation from PBE."], "in_general": "Bands and any moments are made self-consistent in the hybrid from the ground state's magnetic order, with atoms held and without spin–orbit coupling. The less a crystal screens, the more exact exchange it needs. In our tests against 125 nonmagnetic solids' measured gaps, HSE06 was mostly nearer where PBE0 gave under 5 eV, which averaged 0.5 too wide. PBE0 was nearer above. Beyond 6.5 eV both fell short. The DFT code gives the levels and the moments, and our own scripts find the band edges among them."}, "notes": ["The DFT code calculated the crystal as relaxed in r²SCAN+rVV10, with no atom moved, in PBE0, which has 25% exact exchange at every range, with the rest of exchange and correlation from PBE."], "structure": {"cell": {"a": 6.532, "b": 13.949, "c": 6.056}, "sites": [["Cs", "4g", 0, 0.25, 0.2713], ["Cd", "4a", 0.25, 0, 0], ["Au", "4d", 0, 0, 0.5], ["S", "8m", 0, 0.1103, 0.7869]], "relaxed_in": "r²SCAN+rVV10", "starting_structure": "a measured one from the Crystallography Open Database"}, "values": {"band_gap_by_PBE0_in_eV": 3.75}, "notes_on_the_results": {"notes": ["Band gap (PBE0): 3.75 eV, indirect, from the zone-boundary point k = (0, 0, 0.5) to the zone-boundary point k = (0, 1, 0). The least direct gap is 3.99 eV, at the zone-boundary point k = (0, 1, 0). r²SCAN+rVV10's own gap is 2.53 eV, from the zone-boundary point k = (0, 0, 0.5) to a point near k = (0, 0, 0.11), and its least direct gap is 2.74 eV. Here k is in the reciprocal axes of the conventional cell."]}, "run_times": {"this_calculation": ["PBE0 single point with band energies (10 atoms, 36 k-points, bands at 5 k-points): 20 s on 16 vCPUs (AMD EPYC)."]}}